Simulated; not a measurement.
{"step": "CH2CH* → CH2C* + H*", "face": "ZrSi₂(021)", "about": "Part of a network of reactions for the thermal atomic layer deposition of ZrSi2 on itself. The slab was cut from the crystal at rev-vdW-DF2's lattice (a = 3.698, b = 14.789, c = 3.674 Å), and is 8.9 Å thick, with its lowest 56% of atoms held and Si outermost. In rev-vdW-DF2 it had the lowest surface energy, by only 2.8%, of 36 endings of 9 low-index faces that aren't polar, each in its smallest cell, at chemical potentials midway between those of the film's equilibria with its two neighbouring solids. In rev-vdW-DF2's tests of this slab with Cl, CO and an adatom, a finer k-mesh than the energies' moved an energy of adsorption by up to 0.02 eV (1.3%), a wider cell (where the site was the same) by 0.03 eV (2.3%), and more held layers by 0.10 eV (7.1%), where the percentages are of those energies' mean size. By rev-vdW-DF2's static energies this ending would take up more Si even at the film's Si-poor limit, so a lone fragment here binds to a face that would probably be partly covered.", "method": "Plane-wave PAW DFT in our DFT code. rev-vdW-DF2 made the structures and vibrations, from starts that learned potentials proposed, and r²SCAN+rVV10, optB88-vdW and RPBE are single points on those structures. optB88-vdW is close kin to rev-vdW-DF2, so their agreement shows little, and RPBE has no dispersion, so it binds large fragments too weakly. A star marks what is adsorbed. Each fragment is alone in its cell on a clean face, where a film that grows is crowded and rough. Energies are electronic, with no zero-point energy unless they say so. The slab is Zr18Si36, with its lowest 30 atoms held, in a cell of 0.92 nm² by 25 Å, with a dipole correction. Its k-mesh is 2×2 shifted for structures and 3×3 for energies, which are extrapolated from a Gaussian smearing of 0.2 eV. Each energy had a search for lower electronic states. rev-vdW-DF2's also tested for a magnet, and the other methods have spin only where it found one. Wavenumbers are with the slab held still, so by the reduced mass the stretch of a bond to one of its atoms is too low, by up to about half where that atom is much the lighter. Reactants and products are each at their lowest found, and apart, from runs that aren't among those timed here. Atoms count as bonded within 1.22 times the sum of their covalent radii plus 0.1 Å, and hollows of different stacking aren't told apart.", "search": "The learned potential PET-MAD began 18 scans and 40 guesses with the bonds half made, and refined the lowest, which it also tried at 24 other places. Another learned potential climbed from 32 copies of the lowest tops. DFT tried 1 of the lowest paths, and a lower one may exist. Moves between sites and conformers are taken to be faster than the step. One calculator jumped between all these structures, which is the likely cause of any warning on its trajectory's energy.", "known_errors": ["Against 15 barriers of small molecules on Ru, Rh, Ir and NiAl, derived from measurements (three are those of functionals that match molecular beams, one of them RPBE), the mean absolute error was 0.41 eV (46% of the mean size) in rev-vdW-DF2, 0.50 (55%) in r²SCAN+rVV10, 0.35 (39%) in optB88-vdW and 0.16 (18%) in RPBE. On average rev-vdW-DF2 put the 7 from the gas 0.56 eV (77%) too low, the 5 splittings on the surface 0.29 eV (31%) too low and the 3 recombinations 0.28 eV (22%) too high. In rev-vdW-DF2, 29 differences between them of over 0.2 eV (0.87 on average) were 58% off, and 86% had the right sign. So rev-vdW-DF2 missed our pass mark (0.2 eV and 25%, with differences under 50% off and 85% right in sign). RPBE met it. Trends between faces are barely tested. No measured case had a halogen, a precursor or a large ligand, or was on Mo or a silicide.", "A random 162 steps were searched again on PET-MAD alone, about three times as hard and from another seed. In rev-vdW-DF2 its top was over 0.1 eV lower (about 14% of a typical barrier) in 24, and that much higher in 11. Only 10 of the lower ones were converged saddles that lead to the products, and those were at most 0.5 eV lower.", "As a test of the program alone, VASP made r²SCAN+rVV10 single points on the same structures for 1099 steps of smaller fragments without spin. Its barriers differed from our DFT code's by a mean 0.004 eV (0.6% of their mean size), and by at most 0.03."], "outcome": "The top is a saddle that was converged on DFT's forces, with a negative curvature along its mode. DFT relaxations from its two sides gave the structures before and after it. Those could stop at 0.05 eV/Å, so either may be a shelf and no true minimum.", "top_above_the_reactants_eV": {"rev-vdW-DF2": 0.87, "r²SCAN+rVV10": 0.99, "optB88-vdW": 0.95, "RPBE": 1.03, "range": "0.16 eV, 17% of their mean size (0.12 eV without RPBE)"}, "reaction_energy_eV": {"rev-vdW-DF2": 0.28, "r²SCAN+rVV10": 0.33, "optB88-vdW": 0.3, "RPBE": 0.43, "range": "0.15 eV, 45% of their mean size (0.05 eV without RPBE)", "signs": "agree"}, "rates": {"about": "By transition-state theory, at kT/h over the highest in free energy of the top and the two sides, with no tunnelling, diffusion or count of equivalent paths. Where two fragments meet, a constant is per site, and is to be multiplied by both coverages. The adsorbate's atoms vibrate harmonically on a rigid slab, with imaginary modes and those under 50 cm⁻¹ raised to that, which understates the entropy of what is loosely bound.", "°C": [200, 300, 400], "forward": {"rev-vdW-DF2_zero_point_change_to_the_top_eV": -0.16, "rev-vdW-DF2_prefactor_over_the_top_at_300_°C_per_s": "4.7e+12", "log10_rate_constant_per_s": {"rev-vdW-DF2": [5.1, 6.5, 7.4], "r²SCAN+rVV10": [3.8, 5.4, 6.5], "optB88-vdW": [4.2, 5.7, 6.8], "RPBE": [3.4, 5.1, 6.3], "range": [1.7, 1.4, 1.1], "range_without_RPBE": [1.3, 1.1, 0.9]}}, "backward": {"rev-vdW-DF2_zero_point_change_to_the_top_eV": -0.03, "rev-vdW-DF2_prefactor_over_the_top_at_300_°C_per_s": "7.2e+12", "log10_rate_constant_per_s": {"rev-vdW-DF2": [6.8, 7.9, 8.7], "r²SCAN+rVV10": [6.1, 7.3, 8.2], "optB88-vdW": [6.2, 7.4, 8.2], "RPBE": [6.7, 7.8, 8.6], "range": [0.7, 0.6, 0.5], "range_without_RPBE": [0.7, 0.6, 0.5]}}}, "in_rev-vdW-DF2": {"apart": {"CH2CH*": "C to 1 Si and 1 Zr; C to 1 Zr", "CH2C*": "C to 1 Si and 2 Zr; C to 1 Zr", "H*": "H to 1 Si and 1 Zr"}, "along_the_path": {"before": {"eV_against_the_top_on_the_structures_mesh": -0.5, "parting_C1–H2_Å": 1.13, "bonded": "C to 1 Si and 2 Zr; H to 1 Zr; C to 1 Zr"}, "top": {"eV_against_the_top_on_the_structures_mesh": 0.0, "parting_C1–H2_Å": 1.57, "bonded": "C to 1 Si and 2 Zr; H to 1 Zr; C to 1 Zr"}, "after": {"eV_against_the_top_on_the_structures_mesh": -0.56, "parting_C1–H2_Å": 2.64, "bonded": "C to 1 Si and 2 Zr; H to 1 Si and 1 Zr; C to 1 Zr"}}, "at_the_top": {"bonds_to_the_slab_Å": {"C1–Si(s)": [1.88], "C1–Zr(s)": [2.37, 2.48], "H2–Zr(s)": [1.97], "C3–Zr(s)": [2.62]}, "own_bonds_Å": {"C1–C3": 1.39, "C3–H4": 1.1, "C3–H5": 1.1}, "bader_charge_e": -1.37, "bader_charges_e": {"C1": -1.14, "H2": -0.15, "C3": -0.17, "H4": 0.04, "H5": 0.05}, "work_function_eV": {"clean": 4.95, "with_it": 4.6}, "d_band_centre_of_the_bonded_atoms_when_clean_eV": 1.31, "largest_move_of_a_slab_atom_Å": 0.15, "wavenumbers_cm-1": "1128i 176 243 342 402 508 637 799 842 1019 1276 1433 1540 2982 3056", "structure_Å": "C1 0.00 0.00 0.53; H2 1.55 0.21 0.41; C3 0.11 -1.17 1.28; H4 1.09 -1.52 1.63; H5 -0.75 -1.60 1.82; Zr(s) 1.04 1.36 -1.11; Zr(s) -0.96 -1.65 -1.06; Si(s) -1.56 0.96 0.10"}}, "run_times": ["a search for a fragment's poses with the learned potential PET-MAD (59 atoms): 112 s on 16 vCPUs (AMD EPYC).", "a search for a step's saddles with the learned potential PET-MAD (59 atoms): 371 s on 16 vCPUs (AMD EPYC).", "rev-vdW-DF2 search for a saddle and its ends in our DFT code, with the learned potential PET-MAD choosing the steps (59 atoms): 209 s on 16 vCPUs (Intel Xeon).", "rev-vdW-DF2 relaxation of a slab in our DFT code (54 atoms): 18 s on 16 vCPUs (AMD EPYC).", "rev-vdW-DF2 single point on a slab in our DFT code, with a search for lower electronic states, 3 runs (54 to 59 atoms): 11 to 238 s each on 16 vCPUs (AMD EPYC, Intel Xeon).", "r²SCAN+rVV10 single point on a slab in our DFT code, with a search for lower electronic states, 2 runs (54 to 59 atoms): 105 to 296 s each on 16 vCPUs (Intel Xeon).", "optB88-vdW single point on a slab in our DFT code, with a search for lower electronic states, 2 runs (54 to 59 atoms): 50 to 66 s each on 16 vCPUs (Intel Xeon).", "RPBE single point on a slab in our DFT code, with a search for lower electronic states, 2 runs (54 to 59 atoms): 16 to 33 s each on 16 vCPUs (AMD EPYC, Intel Xeon).", "searches for saddles and their ends with a learned potential, and not DFT (59 atoms): 20 s on one shared H100.", "rev-vdW-DF2 force constants of an adsorbate by finite differences in our DFT code (59 atoms): 693 s on 16 vCPUs (Intel Xeon)."]}